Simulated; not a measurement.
{"formula": "BiScWO6", "space_group": "P-31c", "property": "surface energy and band edges", "of": {"face": "(1 0 -1 0)", "termination": "Sc (out of ScW), with 2 O at 0.20 Å, 2 O at 1.44 Å, W (out of ScW) at 1.53 Å and 2 O at 2.96 Å beneath it as cut"}, "method": {"name": "r²SCAN on a slab, with HSE06 for the band edges that are marked so", "program": "dft", "known_error": "In our tests on ten faces, ionisation energies were on average 0.4 eV off in HSE06 and 0.8 in r²SCAN, and up to 1.1 and 1.7 too low (MgO), and seven faces' affinities 0.3 and 0.4 eV off on average, and up to 0.9 and 1.2; the surface energy is untested."}, "notes": ["The cut isn't flat, but goes round some atoms.", "The cut breaks 7.7 Bi–O (2.38 Å) and 7.7 Sc–O (2.09 Å) bonds per nm², for the two new faces together.", "The slab is bare and stoichiometric. A learned potential (PET-OMat) chose its cut and starting positions, from which r²SCAN relaxed it, with its middle held. A reconstruction may have been missed.", "The remaining notes are on the crystal's structure and ground state.", "The gap in r²SCAN is typically 20 to 30% too narrow, by our tests.", "With spin–orbit coupling a gap in r²SCAN is usually too narrow, so it needn't be nearer the real one than the gap without."], "caution": "Some of these results are doubtful; see the notes after them.", "values": {"surface_energy_J_per_m2": 0.88, "ionisation_energy_eV": 4.63, "electron_affinity_eV": 2.81, "ionisation_energy_hse06_eV": 5.04, "electron_affinity_hse06_eV": 2.55, "gap_at_face_eV": 1.82, "tensile_surface_stress_averaged_over_directions_N_per_m": -0.1, "outer_atoms_move_out_from_slab_middle_A": {"Sc": -0.21}}, "structure": {"cell": {"a": 5.317, "c": 9.769}, "sites": [["Bi", "2b", 0, 0, 0], ["Sc", "2c", "1/3", "2/3", 0.25], ["W", "2d", "2/3", "1/3", 0.25], ["O", "12i", 0.0239, 0.377, 0.6402]], "relaxed_in": "r²SCAN", "starting_structure": "a calculated one from the Alexandria database", "slab": {"atoms": 90, "thickness_A": 23.0, "surface_cell": {"a": 5.32, "b": 9.77, "gamma": 90.0}}}, "ground_state": {"method": "r²SCAN", "program": "dft", "energy_above_hull_meV_per_atom": 41, "magnetic_order": "none"}, "notes_on_the_results": {"notes": ["The surface stress isn't converged with thickness: a thinner slab gives 0.2 N/m.", "The values leave out spin–orbit coupling, which takes the crystal's gap from 1.82 to 1.57 eV, and can move both band edges."]}, "run_times": {"this_property": ["The learned potential PET-OMat, first guess at the structure, which DFT may not use (18 atoms): 9 s on 4 vCPUs (AMD EPYC).", "The learned potential PET-OMat, screening and relaxations of candidate slabs, 3 runs (at most 128 atoms): from 2.5 min (1 face) to 12 min (14 faces) on 16 vCPUs (AMD EPYC), summing to 17 min.", "r²SCAN relaxation in a fixed cell, 5 runs (8 k-points, cell with vacuum): from 38 s (54 atoms, 8 steps) to 73 s (108 atoms, 8 steps) on 16 vCPUs (AMD EPYC), summing to 4.5 min.", "r²SCAN single point, 8 runs: from 8 s (36 atoms, 36 k-points) to 50 s (108 atoms, 12 k-points, cell with vacuum) on 16 vCPUs (AMD EPYC), summing to 3.3 min.", "r²SCAN single point, 2 runs (18 atoms): 10 s (64 k-points) and 13 s (72 k-points) on 4 vCPUs (AMD EPYC).", "r²SCAN single point with band energies, 2 runs (12 k-points, bands at 22 k-points, cell with vacuum): 64 s (90 atoms) and 96 s (108 atoms) on 16 vCPUs (AMD EPYC).", "r²SCAN single point with band energies, 2 runs (18 atoms, 48 k-points, bands at 1 k-point): 6 s each on 4 vCPUs (AMD EPYC).", "HSE06 single point (18 atoms, 48 k-points): 18 s on 16 vCPUs (AMD EPYC).", "HSE06 single point, 2 runs (6 k-points, cell with vacuum): 89 s (54 atoms) and 2.4 min (72 atoms) on 16 vCPUs (AMD EPYC).", "Together these used 8.4 vCPU-hours.", "These runs were for 3 cuts of its faces together."]}}